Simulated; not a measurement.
{"material": "Ti₂Ga₃ on InAlP₂(001)", "family": "metallic compounds on III–V and II–VI semiconductors", "design": {"semiconductor": "InAlP2", "face": "(001)", "contact": "Ti2Ga3"}, "name": "Ti₂Ga₃ on InAlP₂(001)", "semiconductor": "InAlP2", "semiconductor_face": "(001)", "contact": "Ti2Ga3", "contact_structure": "relaxed from COD 1522704", "contact_space_group": "P4/m", "spin": "none, so any magnetic order is left out", "terminating_element": null, "segregated_element": null, "method": "Periodic cells of alternating semiconductor and contact, each with two interfaces and its own orientation of the contact, which takes the strain. The learned potential PET-MAD chose each cell's endings and arrangement. Our DFT code then relaxed all but the semiconductor's middle in r²SCAN (PAW, 480 eV). A barrier joins r²SCAN's Fermi level to the bulk's HSE06 band edges through the electrostatic potential in that middle, with spin–orbit coupling in the valence edge. It and the interface energy are means of the cell's two interfaces. The interface energy is against the bulk semiconductor and the strained contact, whose strain energy is the learned potential's, at the chemical potentials given, which are in the middle of any range that is left free, and against the pure element for any added atoms. That with no reservoir has each cell at the potentials that favour it least, of those that the two crystals allow with the difference between the two mixed elements held as given. A relaxation has settled once its forces are under 0.12 eV/Å and the next step promises under 0.03 eV, or once they are under 0.35 eV/Å and two steps have gained under 0.03 eV.", "check_against_measurements": {"summary": "This method failed its comparison with measurements on such contacts. Against 47 published barriers of cleanly laid contacts on III–V crystals, nearly all pure metals and two on an antimony-covered face, it was 0.30 eV off (root mean square), and 0.19 eV too low on average. The difference between two contacts on one crystal was 0.22 eV off, which is worse than the 0.17 eV of predicting none, though the difference between two semiconductors under one metal did beat that. These compounds, the ordered alloys and interface energies are unchecked. So these values are this method's, and aren't known to be a real contact's.", "properties": {}}, "notes": ["every interface is clean and at 0 K; the search lets the outer 3 to 4 Å of each crystal mix, which for a reactive metal can take up most or all of the contact, as that may be only 11 Å thick", "the search is short and can miss the lowest arrangement, and the barriers have no image lowering or band bending", "the k-mesh is shifted to leave out the zone's centre, so states at a band's very edge aren't sampled; a negative barrier means that the Fermi level lies in the band, and its size is rough", "VASP supplied the band edges' small steps from the k-mesh to the true extrema, and the spin–orbit shift", "the two mixed elements' chemical potentials differ as the energies of formation of InP and AlP do, or as nearly as the contact allows", "InAlP₂ is an ordered crystal, which stands for the alloy with equal parts"], "caution": "Some of these results are doubtful; see the notes after them.", "electron_barrier_eV": 0.93, "hole_barrier_eV": 1.3, "hse06_band_gap_eV": 2.23, "interface_energy_J_per_m2": 0.32, "interface_energy_with_no_reservoir_J_per_m2": 1.05, "values_are": "means over the cells", "cells_without_a_result": 0, "barrier_standard_error_eV": 0.14, "barrier_standard_error_is": "from the difference between a cell's two interfaces", "chemical_potentials_against_the_elements_eV": {"In": -0.36, "Al": -1.1, "P": -0.36, "Ti": -0.64, "Ga": -0.43}, "cells": [{"contact_face": "(001)", "contact_strains_percent": [1.6, 1.6], "area_angstrom2": 80.5, "formula": "Al20Ga37In20P46Ti32", "electron_barrier_eV": 0.91, "hole_barrier_eV": 1.32, "interface_energy_J_per_m2": 0.22, "rough_electron_barriers_at_the_semiconductors_upper_and_lower_faces_from_the_field_in_its_middle_eV": [0.99, 0.84], "k_mesh": [4, 4, 1], "largest_force_eV_per_angstrom": 0.098, "relaxation_settled": true, "thickest_mixed_layer_angstrom": 0.0, "contact_atoms": 69, "contact_atoms_over_3.6_angstrom_from_the_semiconductors": 42, "structure_from_the_learned_potential": {"lattice_angstrom": [[-8.024, -4.012, 0.0], [4.012, -8.024, 0.0], [-2.007, -2.031, 37.984]], "species": ["Ga", "Ga", "Ga", "Ga", "Ga", "Ga", "Ga", "Ga", "Ga", "Ga", "Ga", "Ti", "Ti", "Ti", "Ti", "Ti", "Ti", "Ti", "Ti", "P", "P", "P", "P", "P", "P", "In", "In", "In", "In", "In", "P", "P", "P", "P", "P", "Al", "Al", "Al", "Al", "Al", "P", "P", "P", "P", "P", "In", "In", "In", "In", "In", "P", "P", "P", "P", "P", "Al", "Al", "Al", "Al", "Al", "P", "P", "P", "P", "P", "In", "In", "In", "In", "In", "P", "P", "P", "P", "P", "Al", "Al", "Al", "Al", "Al", "P", "P", "P", "P", "P", "In", "In", "In", "In", "In", "P", "P", "P", "P", "P", "Al", "Al", "Al", "Al", "Al", "P", "P", "P", "P", "P", "Ga", "Ti", "Ti", "Ti", "Ti", "Ti", "Ti", "Ti", "Ti", "Ga", "Ga", "Ga", "Ga", "Ga", "Ga", "Ga", "Ga", "Ga", "Ga", "Ga", "Ti", "Ti", "Ti", "Ti", "Ti", "Ti", "Ti", "Ti", "Ga", "Ga", "Ga", "Ga", "Ga", "Ga", "Ga", "Ga", "Ga", "Ga", "Ga", "Ga", "Ti", "Ti", "Ti", "Ti", "Ti", "Ti", "Ti", "Ti", "Ga", "Ga"], "cartesian_positions_angstrom": [[-1.999, -8.019, -15.084], [1.965, -8.2, -15.075], [-5.967, -7.833, -15.073], [-3.998, -6.114, -15.066], [-0.002, -9.923, -15.066], [-1.896, -3.985, -15.057], [-6.117, -4.032, -15.056], [-3.795, -10.082, -15.018], [-0.203, -5.958, -15.019], [0.006, -2.003, -14.94], [2.017, -6.01, -13.266], [-4.043, -8.176, -13.156], [0.051, -7.858, -13.155], [3.778, -7.981, -13.107], [0.246, -4.048, -13.104], [-2.32, -5.732, -12.99], [-1.68, -10.312, -12.989], [-2.307, -2.297, -12.958], [-5.7, -5.714, -12.956], [-4.004, -4.004, -12.89], [-1.998, -8.02, -11.746], [-5.86, -7.919, -11.495], [1.861, -8.115, -11.492], [-1.364, -4.064, -11.348], [-6.653, -3.949, -11.346], [2.007, -6.006, -9.886], [-2.012, -9.9, -9.852], [-1.996, -6.13, -9.853], [-6.017, -5.97, -9.817], [-1.998, -2.039, -9.817], [-4.018, -9.996, -8.299], [0.01, -6.038, -8.299], [-4.021, -2.024, -8.295], [-3.995, -5.988, -8.293], [0.005, -2.0, -8.273], [-0.004, -4.02, -7.0], [-4.001, -12.013, -7.002], [0.017, -8.032, -6.995], [-4.021, -8.003, -6.993], [-4.008, -4.005, -6.979], [2.001, -4.011, -5.703], [-6.015, -4.012, -5.699], [-2.001, -8.024, -5.712], [-2.001, -4.012, -5.698], [2.018, -8.024, -5.703], [2.006, -6.018, -4.14], [-6.018, -6.018, -4.14], [-2.006, -10.03, -4.14], [-2.006, -6.018, -4.14], [-2.006, -2.006, -4.14], [-4.012, -10.03, -2.588], [-4.012, -6.018, -2.588], [-4.012, -2.006, -2.588], [0.0, -6.018, -2.588], [0.0, -2.006, -2.588], [-4.012, -8.024, -1.294], [-4.012, -4.012, -1.294], [0.0, -8.024, -1.294], [0.0, -4.012, -1.294], [0.0, 0.0, -1.294], [2.006, -4.012, 0.0], [-6.018, -4.012, 0.0], [-2.006, -8.024, 0.0], [-2.006, -4.012, 0.0], [2.006, -8.024, 0.0], [2.006, -6.018, 1.552], [-6.018, -6.018, 1.552], [-2.006, -10.03, 1.552], [-2.006, -6.018, 1.552], [-2.006, -2.006, 1.552], [-4.012, -10.03, 3.104], [-4.012, -6.018, 3.104], [-4.012, -2.006, 3.104], [0.0, -6.018, 3.104], [0.0, -2.006, 3.104], [-4.012, -8.024, 4.398], [-4.012, -4.012, 4.398], [0.0, -8.024, 4.398], [0.0, -4.012, 4.398], [0.0, 0.0, 4.398], [2.004, -4.034, 5.692], [-6.016, -4.002, 5.692], [-2.004, -8.029, 5.695], [-2.006, -4.018, 5.713], [2.004, -8.03, 5.695], [-6.021, -6.024, 7.207], [-1.998, -1.997, 7.257], [-1.984, -10.024, 7.259], [1.976, -6.034, 7.258], [-2.023, -6.038, 7.258], [-4.016, -10.046, 8.768], [0.029, -2.051, 8.794], [-4.048, -6.004, 8.797], [0.023, -10.004, 8.838], [-0.029, -6.07, 8.838], [-7.944, -4.032, 10.034], [-4.094, -8.039, 10.037], [-3.949, -4.002, 10.084], [-0.064, -4.051, 10.088], [-0.0, -8.037, 10.209], [1.941, -4.368, 11.402], [-5.957, -3.71, 11.403], [2.171, -8.106, 11.436], [-2.17, -7.992, 11.437], [-2.008, -4.038, 11.569], [-6.016, -6.042, 12.923], [-4.165, -7.953, 13.063], [-7.876, -4.133, 13.064], [0.088, -3.865, 13.106], [-4.097, -4.206, 13.107], [1.918, -6.207, 13.113], [-1.919, -9.893, 13.112], [-2.157, -1.949, 13.117], [-1.861, -6.124, 13.116], [-0.002, -8.049, 13.27], [-4.01, -10.053, 14.994], [-3.906, -6.064, 15.049], [-0.106, -2.005, 15.05], [-4.029, -2.186, 15.062], [0.018, -5.883, 15.061], [-6.016, -3.937, 15.059], [2.003, -4.13, 15.06], [-2.141, -8.023, 15.082], [2.14, -8.071, 15.085], [-2.005, -4.035, 15.095], [-7.866, -4.104, 17.032], [-1.84, -6.105, 17.04], [1.944, -6.197, 17.02], [-4.081, -4.203, 17.035], [-1.941, -9.896, 17.021], [0.072, -3.867, 17.035], [-4.17, -7.978, 17.031], [-2.174, -1.966, 17.042], [0.002, -8.047, 17.046], [-6.016, -6.04, 17.029], [-2.11, -8.024, 19.004], [-0.124, -2.008, 18.995], [-5.996, -3.906, 18.992], [0.028, -5.93, 19.009], [2.114, -8.065, 19.006], [-3.884, -6.057, 18.996], [-4.009, -10.052, 18.994], [-2.003, -4.034, 19.008], [1.988, -4.157, 18.992], [-4.035, -2.134, 19.011], [-7.853, -4.122, 20.941], [-1.834, -6.092, 20.994], [1.96, -6.216, 20.986], [-4.085, -4.203, 20.951], [-1.952, -9.874, 20.986], [0.08, -3.864, 20.95], [-4.178, -7.956, 20.941], [-2.173, -1.975, 20.996], [0.005, -8.044, 20.982], [-6.014, -6.04, 20.943]]}, "structure_relaxed_in_r2scan": {"lattice_angstrom": [[-8.024, -4.012, 0.0], [4.012, -8.024, 0.0], [-2.013, -2.034, 37.924]], "species": ["Ga", "Ga", "Ga", "Ga", "Ga", "Ga", "Ga", "Ga", "Ga", "Ga", "Ga", "Ti", "Ti", "Ti", "Ti", "Ti", "Ti", "Ti", "Ti", "P", "P", "P", "P", "P", "P", "In", "In", "In", "In", "In", "P", "P", "P", "P", "P", "Al", "Al", "Al", "Al", "Al", "P", "P", "P", "P", "P", "In", "In", "In", "In", "In", "P", "P", "P", "P", "P", "Al", "Al", "Al", "Al", "Al", "P", "P", "P", "P", "P", "In", "In", "In", "In", "In", "P", "P", "P", "P", "P", "Al", "Al", "Al", "Al", "Al", "P", "P", "P", "P", "P", "In", "In", "In", "In", "In", "P", "P", "P", "P", "P", "Al", "Al", "Al", "Al", "Al", "P", "P", "P", "P", "P", "Ga", "Ti", "Ti", "Ti", "Ti", "Ti", "Ti", "Ti", "Ti", "Ga", "Ga", "Ga", "Ga", "Ga", "Ga", "Ga", "Ga", "Ga", "Ga", "Ga", "Ti", "Ti", "Ti", "Ti", "Ti", "Ti", "Ti", "Ti", "Ga", "Ga", "Ga", "Ga", "Ga", "Ga", "Ga", "Ga", "Ga", "Ga", "Ga", "Ga", "Ti", "Ti", "Ti", "Ti", "Ti", "Ti", "Ti", "Ti", "Ga", "Ga"], "cartesian_positions_angstrom": [[-1.998, -8.016, -15.046], [1.979, -8.202, -15.049], [-5.974, -7.829, -15.048], [-4.002, -6.126, -15.054], [0.007, -9.905, -15.054], [-1.883, -3.989, -15.039], [-6.124, -4.021, -15.038], [-3.774, -10.048, -15.016], [-0.22, -5.985, -15.016], [0.008, -1.999, -14.944], [2.014, -6.01, -13.312], [-4.054, -8.168, -13.119], [0.06, -7.863, -13.117], [3.776, -7.957, -13.118], [0.25, -4.064, -13.118], [-2.325, -5.752, -13.002], [-1.67, -10.281, -13.001], [-2.262, -2.302, -12.977], [-5.744, -5.707, -12.975], [-4.003, -4.004, -12.826], [-1.997, -8.017, -11.688], [-5.887, -7.935, -11.48], [1.892, -8.099, -11.479], [-1.362, -4.075, -11.351], [-6.648, -3.934, -11.351], [2.011, -6.01, -9.877], [-1.989, -9.934, -9.859], [-2.014, -6.099, -9.86], [-6.015, -5.948, -9.832], [-1.999, -2.063, -9.831], [-4.006, -9.997, -8.307], [0.004, -6.04, -8.308], [-4.011, -2.023, -8.289], [-4.004, -5.992, -8.29], [0.005, -2.001, -8.274], [-0.001, -4.02, -7.003], [-4.004, -12.019, -7.002], [0.017, -8.031, -6.993], [-4.022, -8.007, -6.992], [-4.008, -4.008, -6.972], [2.001, -4.012, -5.696], [-6.019, -4.011, -5.694], [-2.003, -8.023, -5.705], [-1.998, -4.011, -5.694], [2.016, -8.022, -5.696], [2.006, -6.018, -4.14], [-6.018, -6.018, -4.14], [-2.006, -10.03, -4.14], [-2.006, -6.018, -4.14], [-2.006, -2.006, -4.14], [-4.012, -10.03, -2.588], [-4.012, -6.018, -2.588], [-4.012, -2.006, -2.588], [0.0, -6.018, -2.588], [0.0, -2.006, -2.588], [-4.012, -8.024, -1.294], [-4.012, -4.012, -1.294], [0.0, -8.024, -1.294], [0.0, -4.012, -1.294], [0.0, 0.0, -1.294], [2.006, -4.012, 0.0], [-6.018, -4.012, 0.0], [-2.006, -8.024, 0.0], [-2.006, -4.012, 0.0], [2.006, -8.024, 0.0], [2.006, -6.018, 1.552], [-6.018, -6.018, 1.552], [-2.006, -10.03, 1.552], [-2.006, -6.018, 1.552], [-2.006, -2.006, 1.552], [-4.012, -10.03, 3.104], [-4.012, -6.018, 3.104], [-4.012, -2.006, 3.104], [0.0, -6.018, 3.104], [0.0, -2.006, 3.104], [-4.012, -8.024, 4.398], [-4.012, -4.012, 4.398], [0.0, -8.024, 4.398], [0.0, -4.012, 4.398], [0.0, 0.0, 4.398], [2.006, -4.03, 5.693], [-6.018, -4.003, 5.693], [-2.005, -8.03, 5.694], [-2.006, -4.016, 5.709], [2.005, -8.026, 5.694], [-6.018, -6.023, 7.22], [-1.993, -1.998, 7.263], [-1.982, -10.026, 7.267], [1.981, -6.032, 7.266], [-2.02, -6.036, 7.263], [-4.013, -10.04, 8.782], [0.03, -2.04, 8.808], [-4.043, -6.006, 8.809], [0.026, -10.005, 8.835], [-0.027, -6.064, 8.834], [-7.94, -4.026, 10.064], [-4.096, -8.034, 10.065], [-3.955, -3.996, 10.095], [-0.055, -4.051, 10.095], [0.001, -8.035, 10.211], [1.94, -4.386, 11.411], [-5.95, -3.676, 11.411], [2.135, -8.104, 11.444], [-2.134, -7.981, 11.444], [-2.005, -4.031, 11.584], [-6.017, -6.038, 12.87], [-4.162, -7.925, 13.069], [-7.872, -4.149, 13.069], [0.084, -3.842, 13.091], [-4.094, -4.223, 13.092], [1.908, -6.219, 13.139], [-1.907, -9.867, 13.139], [-2.16, -1.944, 13.134], [-1.849, -6.119, 13.134], [0.001, -8.044, 13.289], [-4.011, -10.05, 14.987], [-3.896, -6.047, 15.051], [-0.112, -2.018, 15.05], [-4.021, -2.196, 15.07], [0.012, -5.869, 15.071], [-6.021, -3.945, 15.03], [2.012, -4.119, 15.031], [-2.144, -8.024, 15.072], [2.148, -8.065, 15.072], [-2.005, -4.032, 15.078], [-7.862, -4.124, 17.007], [-1.833, -6.118, 17.02], [1.929, -6.194, 16.992], [-4.104, -4.206, 17.021], [-1.926, -9.895, 16.992], [0.095, -3.859, 17.021], [-4.17, -7.953, 17.008], [-2.176, -1.947, 17.02], [0.002, -8.044, 17.024], [-6.016, -6.038, 16.997], [-2.122, -8.04, 18.981], [-0.139, -2.013, 18.97], [-6.01, -3.896, 18.967], [0.015, -5.914, 18.98], [2.126, -8.05, 18.981], [-3.868, -6.053, 18.97], [-4.01, -10.051, 18.967], [-2.004, -4.033, 18.985], [2.002, -4.168, 18.967], [-4.024, -2.151, 18.98], [-7.844, -4.136, 20.923], [-1.836, -6.114, 20.955], [1.932, -6.209, 20.948], [-4.103, -4.208, 20.923], [-1.928, -9.88, 20.948], [0.095, -3.857, 20.922], [-4.188, -7.942, 20.924], [-2.172, -1.952, 20.955], [0.002, -8.045, 20.97], [-6.016, -6.038, 20.935]]}}, {"contact_face": "(001)", "contact_strains_percent": [1.6, 1.6], "area_angstrom2": 80.5, "formula": "Al20Ga37In20P48Ti32", "electron_barrier_eV": 0.96, "hole_barrier_eV": 1.27, "interface_energy_J_per_m2": 0.42, "rough_electron_barriers_at_the_semiconductors_upper_and_lower_faces_from_the_field_in_its_middle_eV": [0.7, 1.22], "k_mesh": [4, 4, 1], "largest_force_eV_per_angstrom": 0.098, "relaxation_settled": true, "thickest_mixed_layer_angstrom": 1.2, "contact_atoms": 69, "contact_atoms_over_3.6_angstrom_from_the_semiconductors": 41, "structure_from_the_learned_potential": {"lattice_angstrom": [[4.012, 8.024, 0.0], [-8.024, 4.012, 0.0], [-1.591, -2.059, 38.064]], "species": ["Ga", "Ga", "Ga", "Ga", "Ga", "Ga", "Ga", "Ga", "Ga", "Ga", "Ti", "Ti", "Ti", "Ti", "Ti", "Ti", "Ga", "P", "Ti", "P", "P", "P", "P", "P", "P", "In", "In", "In", "In", "In", "P", "P", "P", "P", "P", "Al", "Al", "Al", "Al", "Al", "P", "P", "P", "P", "P", "In", "In", "In", "In", "In", "P", "P", "P", "P", "P", "Al", "Al", "Al", "Al", "Al", "P", "P", "P", "P", "P", "In", "In", "In", "In", "In", "P", "P", "P", "P", "P", "Al", "Al", "Al", "Al", "Al", "P", "P", "P", "P", "P", "In", "In", "In", "In", "In", "P", "P", "P", "P", "P", "Al", "Al", "Al", "Al", "Al", "P", "P", "Ti", "P", "P", "P", "P", "Ti", "Ti", "Ti", "Ti", "Ti", "Ti", "Ti", "Ti", "Ga", "Ga", "Ga", "Ga", "Ga", "Ga", "Ga", "Ga", "Ga", "Ga", "Ga", "Ga", "Ti", "Ti", "Ti", "Ti", "Ti", "Ti", "Ti", "Ti", "Ga", "Ga", "Ga", "Ga", "Ga", "Ga", "Ga", "Ga", "Ga", "Ga", "Ga", "Ga", "Ti", "Ti", "Ti", "Ti", "Ti", "Ti", "Ti", "Ti", "Ga", "Ga"], "cartesian_positions_angstrom": [[-2.388, 10.07, -15.277], [-0.418, 4.068, -15.178], [-2.724, 7.318, -15.184], [2.807, 6.236, -15.177], [-0.094, 6.793, -15.136], [0.458, 9.737, -15.13], [-3.2, 4.346, -15.092], [-0.77, 1.37, -15.084], [-5.639, 7.691, -15.084], [-6.145, 4.786, -15.035], [3.753, 7.612, -13.234], [1.236, 5.527, -13.121], [-1.981, 5.878, -13.115], [-0.684, 8.454, -13.122], [1.121, 2.474, -12.967], [-3.883, 8.199, -12.956], [-4.523, 5.123, -12.973], [-2.414, 10.211, -12.898], [-2.173, 2.078, -12.724], [-0.652, 4.02, -12.68], [1.479, 7.73, -12.162], [-4.551, 2.81, -11.879], [-5.673, 8.127, -11.392], [0.01, 1.011, -11.394], [-2.125, 7.553, -11.31], [1.914, 6.251, -9.956], [-2.02, 5.43, -9.838], [-1.938, 2.441, -9.821], [-6.169, 6.125, -9.825], [-1.805, 9.772, -9.808], [-3.994, 10.092, -8.463], [-4.074, 5.941, -8.371], [-0.01, 6.013, -8.296], [0.117, 9.963, -8.201], [-0.028, 2.114, -8.139], [-4.018, 8.035, -7.112], [-8.017, 4.025, -7.028], [-4.056, 3.989, -6.977], [0.008, 7.981, -6.953], [0.042, 4.085, -6.896], [-6.043, 4.002, -5.688], [2.073, 4.024, -5.689], [2.029, 8.0, -5.692], [-2.025, 4.032, -5.688], [-2.039, 8.022, -5.731], [-2.006, 10.03, -4.14], [-6.018, 6.018, -4.14], [2.006, 6.018, -4.14], [-2.006, 2.006, -4.14], [-2.006, 6.018, -4.14], [0.0, 10.03, -2.588], [-4.012, 6.018, -2.588], [-4.012, 10.03, -2.588], [0.0, 2.006, -2.588], [0.0, 6.018, -2.588], [-4.012, 4.012, -1.294], [-4.012, 8.024, -1.294], [0.0, 0.0, -1.294], [0.0, 4.012, -1.294], [0.0, 8.024, -1.294], [-6.018, 4.012, 0.0], [2.006, 4.012, 0.0], [2.006, 8.024, 0.0], [-2.006, 4.012, 0.0], [-2.006, 8.024, 0.0], [-2.006, 10.03, 1.552], [-6.018, 6.018, 1.552], [2.006, 6.018, 1.552], [-2.006, 2.006, 1.552], [-2.006, 6.018, 1.552], [0.0, 10.03, 3.104], [-4.012, 6.018, 3.104], [-4.012, 10.03, 3.104], [0.0, 2.006, 3.104], [0.0, 6.018, 3.104], [-4.012, 4.012, 4.398], [-4.012, 8.024, 4.398], [0.0, 0.0, 4.398], [0.0, 4.012, 4.398], [0.0, 8.024, 4.398], [-6.017, 4.006, 5.735], [2.011, 4.003, 5.701], [2.007, 7.949, 5.688], [-2.008, 4.074, 5.689], [-2.011, 8.02, 5.702], [-2.011, 2.0, 7.088], [-5.975, 6.04, 7.276], [-2.056, 9.996, 7.278], [-2.134, 6.058, 7.303], [2.126, 5.966, 7.304], [-0.004, 6.004, 8.704], [-0.062, 1.817, 8.699], [-3.957, 2.168, 8.704], [-4.073, 6.173, 8.971], [-3.957, 9.848, 8.971], [-0.26, 3.825, 9.83], [0.256, 8.184, 9.836], [-3.898, 11.912, 10.098], [-4.132, 4.111, 10.102], [-4.015, 8.009, 10.704], [-2.082, 4.585, 11.306], [2.082, 7.41, 11.309], [0.002, 6.0, 11.313], [1.542, 3.905, 11.344], [-1.55, 8.091, 11.347], [-6.021, 3.993, 11.668], [-2.005, 1.979, 12.54], [-2.476, 6.416, 12.956], [2.469, 5.576, 12.959], [-5.575, 6.354, 12.972], [-2.445, 9.661, 12.971], [-0.366, 0.309, 13.018], [-3.639, 3.655, 13.02], [0.36, 8.387, 13.004], [-0.364, 3.602, 13.004], [-0.004, 5.995, 13.852], [-6.017, 3.993, 14.216], [-4.008, 8.0, 14.896], [0.617, 1.882, 15.015], [-0.614, 10.112, 15.016], [-3.877, 10.556, 15.04], [-4.141, 5.445, 15.038], [-1.417, 7.764, 15.068], [1.423, 4.23, 15.068], [-1.789, 4.649, 15.074], [1.79, 7.334, 15.076], [-2.005, 1.98, 15.064], [-0.619, 0.414, 17.016], [-2.647, 6.457, 17.065], [0.454, 8.634, 17.041], [-5.568, 6.625, 17.046], [-0.443, 3.359, 17.044], [-2.453, 9.378, 17.049], [-3.388, 3.55, 17.015], [2.649, 5.532, 17.069], [0.005, 5.996, 17.072], [-6.016, 3.988, 17.19], [0.736, 1.676, 19.012], [-1.247, 7.705, 19.008], [1.716, 7.252, 19.021], [-4.293, 5.24, 19.014], [-1.7, 4.741, 19.012], [-3.724, 10.764, 19.031], [-0.736, 10.311, 19.006], [1.266, 4.288, 19.021], [-1.999, 1.986, 18.998], [-4.005, 8.009, 19.028], [-0.657, 0.43, 21.007], [-2.618, 6.44, 20.984], [0.433, 8.67, 20.964], [-5.579, 6.613, 20.952], [-0.433, 3.344, 20.966], [-2.422, 9.389, 20.979], [-3.375, 3.541, 20.987], [2.642, 5.571, 21.042], [0.015, 6.01, 20.998], [-6.029, 3.98, 21.016]]}, "structure_relaxed_in_r2scan": {"lattice_angstrom": [[4.012, 8.024, 0.0], [-8.024, 4.012, 0.0], [-1.602, -2.04, 38.052]], "species": ["Ga", "Ga", "Ga", "Ga", "Ga", "Ga", "Ga", "Ga", "Ga", "Ga", "Ti", "Ti", "Ti", "Ti", "Ti", "Ti", "Ga", "P", "Ti", "P", "P", "P", "P", "P", "P", "In", "In", "In", "In", "In", "P", "P", "P", "P", "P", "Al", "Al", "Al", "Al", "Al", "P", "P", "P", "P", "P", "In", "In", "In", "In", "In", "P", "P", "P", "P", "P", "Al", "Al", "Al", "Al", "Al", "P", "P", "P", "P", "P", "In", "In", "In", "In", "In", "P", "P", "P", "P", "P", "Al", "Al", "Al", "Al", "Al", "P", "P", "P", "P", "P", "In", "In", "In", "In", "In", "P", "P", "P", "P", "P", "Al", "Al", "Al", "Al", "Al", "P", "P", "Ti", "P", "P", "P", "P", "Ti", "Ti", "Ti", "Ti", "Ti", "Ti", "Ti", "Ti", "Ga", "Ga", "Ga", "Ga", "Ga", "Ga", "Ga", "Ga", "Ga", "Ga", "Ga", "Ga", "Ti", "Ti", "Ti", "Ti", "Ti", "Ti", "Ti", "Ti", "Ga", "Ga", "Ga", "Ga", "Ga", "Ga", "Ga", "Ga", "Ga", "Ga", "Ga", "Ga", "Ti", "Ti", "Ti", "Ti", "Ti", "Ti", "Ti", "Ti", "Ga", "Ga"], "cartesian_positions_angstrom": [[-2.38, 10.04, -15.288], [-0.393, 4.056, -15.222], [-2.721, 7.33, -15.178], [2.848, 6.204, -15.173], [-0.118, 6.77, -15.138], [0.472, 9.733, -15.112], [-3.171, 4.336, -15.093], [-0.751, 1.347, -15.062], [-5.642, 7.677, -15.081], [-6.155, 4.758, -15.035], [3.682, 7.592, -13.183], [1.196, 5.502, -13.128], [-2.011, 5.897, -13.107], [-0.679, 8.459, -13.129], [1.124, 2.485, -12.984], [-3.903, 8.216, -12.981], [-4.533, 5.109, -13.028], [-2.428, 10.225, -12.92], [-2.164, 1.991, -12.746], [-0.697, 4.001, -12.764], [1.44, 7.682, -12.08], [-4.548, 2.784, -11.888], [-5.692, 8.122, -11.381], [0.102, 0.991, -11.376], [-2.195, 7.549, -11.304], [1.921, 6.205, -9.913], [-2.001, 5.396, -9.838], [-1.94, 2.448, -9.856], [-6.151, 6.136, -9.795], [-1.806, 9.768, -9.823], [-3.975, 10.095, -8.452], [-4.055, 5.963, -8.354], [-0.018, 6.032, -8.279], [0.113, 9.982, -8.21], [-0.041, 2.11, -8.141], [-4.016, 8.037, -7.098], [-8.012, 4.028, -7.019], [-4.054, 4.0, -6.986], [0.014, 8.001, -6.953], [0.035, 4.086, -6.901], [-6.038, 4.006, -5.681], [2.065, 4.028, -5.682], [2.031, 8.006, -5.685], [-2.027, 4.033, -5.684], [-2.033, 8.025, -5.72], [-2.006, 10.03, -4.14], [-6.018, 6.018, -4.14], [2.006, 6.018, -4.14], [-2.006, 2.006, -4.14], [-2.006, 6.018, -4.14], [0.0, 10.03, -2.588], [-4.012, 6.018, -2.588], [-4.012, 10.03, -2.588], [0.0, 2.006, -2.588], [0.0, 6.018, -2.588], [-4.012, 4.012, -1.294], [-4.012, 8.024, -1.294], [0.0, 0.0, -1.294], [0.0, 4.012, -1.294], [0.0, 8.024, -1.294], [-6.018, 4.012, 0.0], [2.006, 4.012, 0.0], [2.006, 8.024, 0.0], [-2.006, 4.012, 0.0], [-2.006, 8.024, 0.0], [-2.006, 10.03, 1.552], [-6.018, 6.018, 1.552], [2.006, 6.018, 1.552], [-2.006, 2.006, 1.552], [-2.006, 6.018, 1.552], [0.0, 10.03, 3.104], [-4.012, 6.018, 3.104], [-4.012, 10.03, 3.104], [0.0, 2.006, 3.104], [0.0, 6.018, 3.104], [-4.012, 4.012, 4.398], [-4.012, 8.024, 4.398], [0.0, 0.0, 4.398], [0.0, 4.012, 4.398], [0.0, 8.024, 4.398], [-6.017, 4.008, 5.73], [2.011, 4.005, 5.697], [2.007, 7.957, 5.684], [-2.008, 4.072, 5.686], [-2.012, 8.021, 5.697], [-2.009, 2.001, 7.096], [-5.985, 6.038, 7.277], [-2.039, 10.0, 7.275], [-2.138, 6.056, 7.296], [2.135, 5.97, 7.292], [-0.001, 6.007, 8.676], [-0.071, 1.821, 8.717], [-3.944, 2.168, 8.722], [-4.076, 6.173, 8.953], [-3.949, 9.859, 8.947], [-0.237, 3.839, 9.831], [0.237, 8.17, 9.835], [-3.914, 11.908, 10.112], [-4.112, 4.119, 10.113], [-4.013, 8.022, 10.661], [-2.078, 4.622, 11.332], [2.078, 7.379, 11.332], [0.0, 6.0, 11.315], [1.554, 3.902, 11.363], [-1.555, 8.096, 11.365], [-6.019, 3.994, 11.646], [-2.007, 1.986, 12.525], [-2.48, 6.444, 12.984], [2.483, 5.552, 12.981], [-5.547, 6.377, 13.021], [-2.48, 9.634, 13.018], [-0.353, 0.306, 13.01], [-3.658, 3.669, 13.009], [0.384, 8.383, 13.036], [-0.384, 3.612, 13.033], [0.001, 5.997, 13.877], [-6.017, 3.992, 14.175], [-4.01, 8.004, 14.925], [0.609, 1.872, 15.034], [-0.609, 10.121, 15.032], [-3.872, 10.568, 15.072], [-4.15, 5.443, 15.071], [-1.419, 7.786, 15.086], [1.421, 4.211, 15.083], [-1.811, 4.652, 15.083], [1.811, 7.341, 15.087], [-2.006, 1.984, 15.09], [-0.603, 0.403, 17.029], [-2.62, 6.449, 17.081], [0.44, 8.613, 17.052], [-5.581, 6.62, 17.053], [-0.437, 3.38, 17.045], [-2.44, 9.394, 17.054], [-3.407, 3.563, 17.017], [2.627, 5.545, 17.08], [0.003, 5.997, 17.096], [-6.018, 3.992, 17.167], [0.718, 1.683, 19.008], [-1.264, 7.725, 19.017], [1.722, 7.27, 19.022], [-4.292, 5.262, 19.013], [-1.717, 4.712, 19.007], [-3.731, 10.743, 19.029], [-0.722, 10.313, 19.007], [1.28, 4.276, 19.024], [-2.008, 1.984, 18.99], [-4.005, 8.007, 19.021], [-0.641, 0.417, 21.003], [-2.594, 6.422, 20.969], [0.427, 8.652, 20.95], [-5.598, 6.603, 20.938], [-0.433, 3.344, 20.962], [-2.411, 9.406, 20.974], [-3.395, 3.569, 20.984], [2.627, 5.583, 21.027], [0.018, 6.001, 21.003], [-6.035, 3.987, 20.996]]}}], "notes_on_the_results": {"notes": ["in cells 1 and 2 the two interfaces together are rich in the semiconductor's anions, as the search could choose among a face's endings and add atoms; a real contact with fewer to draw on could have another barrier", "the search could add or remove atoms at the chemical potentials given, as if from a reservoir, and the interface energy includes what that gained; had the two crystals been their only source, with pure elements left over or the alloy's proportions shifted, the same cells would give 1.05 J/m², or less if those elements reacted in turn", "along (001) this ordered alloy is a stack of pure planes, and the search tried only three of each face's four endings, so which parent compound's layer meets the contact, and a surplus of up to a plane, may come from that limit or from only a slight preference"]}, "run_times": ["structure search with the learned potential PET-MAD, 3 runs (155 to 211 atoms): 973 to 1,679 s each on 16 vCPUs (AMD EPYC).", "r²SCAN relaxation in our DFT code, 2 runs (155 to 157 atoms): 131 to 142 s each on 16 vCPUs (AMD EPYC, Intel Xeon).", "r²SCAN single point in our DFT code (155 atoms): 837 s on 16 vCPUs (AMD EPYC).", "r²SCAN single point in our DFT code (157 atoms): 208 s on 16 vCPUs (AMD EPYC)."]}